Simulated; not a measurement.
{"formula": "VFe4Ir", "space_group": "C2/m", "property": "plasma frequency and Fermi velocity", "method": {"name": "r²SCAN", "program": "The DFT code and BoltzTraP2 26.3.1", "known_error": "In our tests on 28 metals, its plasma frequencies missed the measured ones by 13% in the median and were mostly too high, most of all in the magnets Fe and FeSn, at 1.7 and 2.6 times the measured."}, "notes": ["BoltzTraP2 interpolated the bands from 2018 irreducible k-points. The sums over the Fermi surface are at 300 K, without spin–orbit coupling. The plasma frequency is Drude's, unscreened. All electrons are taken to have one mean free path λ, which isn't calculated. Correlations that make electrons heavier are left out.", "These are the figures of the magnetic order that is given, and can change much with that order.", "The remaining notes are on the crystal's structure and ground state.", "r²SCAN puts the magnetic metals Cr, Fe and Co too low in energy beside many of their compounds, so one that has been made can seem unstable, most of all where that element is among its competing phases.", "r²SCAN can give a metal moments that are too large, or that the real one lacks, and can choose the wrong order."], "values": {"plasma_frequency_eV": 4.48, "rms_fermi_velocity_1e5_m_per_s": 4.13, "resistivity_times_mean_free_path_1e-16_ohm_m2": 11.0, "lowest_plasma_frequency_eV": 4.38, "highest_plasma_frequency_eV": 4.67, "resistivity_times_mean_free_path_along_best_axis_1e-16_ohm_m2": 9.97, "resistivity_times_mean_free_path_along_worst_axis_1e-16_ohm_m2": 11.7, "spin_polarisation_of_current_percent": -4}, "structure": {"cell": {"a": 9.351, "b": 2.948, "c": 5.761, "beta": 107.99}, "sites": [["V", "2a", 0, 0, 0], ["Fe", "4i", 0.3288, 0, 0.6682], ["Fe", "4i", 0.3294, 0, 0.161], ["Ir", "2c", 0, 0, 0.5]], "relaxed_in": "r²SCAN", "starting_structure": "a calculated one from the Alexandria database"}, "ground_state": {"method": "r²SCAN", "program": "dft", "energy_above_hull_meV_per_atom": 32, "magnetic_order": "ferrimagnetic"}, "notes_on_the_results": {"notes": ["The plasma frequency is 4.67 eV at 19° from c and 4.38 across that direction, with a root mean square of 4.48.", "The resistivity times λ is 9.97 × 10⁻¹⁶ Ω m² at 18° from [10−1], 11.3 along b and 11.7 at 10° from [101], with a harmonic mean of 11.0.", "The mean plasma frequency is 3.09 eV for the majority spin and 3.24 eV for the minority spin, which add in squares. In these sums the two spins have 0.24 and 0.32 states per eV and atom, with root-mean-square velocities of 4.37 and 3.94 × 10⁵ m/s. With one relaxation time, the current's spin polarisation is 4%, in favour of the minority spin."]}, "run_times": {"this_property": ["r²SCAN single point with band energies, 9 runs (6 atoms, 1,152 k-points, spin-polarised): from 15 s (bands at 262 k-points) to 28 s (bands at 320 k-points) on 16 vCPUs (AMD EPYC), summing to 2.9 min.", "BoltzTraP2, band interpolation and Boltzmann transport, 3 runs (6 atoms, 11 bands): from 8 s (262 irreducible k-points) to 23 s (2,018 irreducible k-points) on 4 vCPUs (AMD EPYC), summing to 41 s.", "Together these used 49 vCPU-minutes."]}}